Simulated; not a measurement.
{"formula": "K4Fe4(PO4)5", "space_group": "Cc", "property": "effective masses", "method": {"name": "r²SCAN+U without spin–orbit coupling or phonons, as the bare bands' conductivity masses, averaged over each edge's carriers at 300 K", "program": "The DFT code and BoltzTraP2 26.3.1"}, "notes": ["A carrier's mass is the harmonic mean over directions.", "The distance to the next band is the least at one k-point, among the states within 0.1 eV of the edge.", "The moments are held in their order, which a real crystal may have lost at 300 K. Another order, even of nearly the same energy, can halve or double a heavy mass.", "Values are capped at 50 mₑ. A heavier mass is only rough, and the interpolation's noise can make it far too light.", "These masses can depend strongly on the U, and with the same U two codes differed by a quarter in one of our tests. Real carriers in such a crystal may hop as small polarons, which are left out.", "Coordinates of k are in the reciprocal axes of the conventional cell.", "The remaining notes are on the crystal's structure and ground state.", "In our tests on oxides, the gap in r²SCAN with a U missed measured ones by 0.5 eV on average, and was about as often too wide as too narrow.", "r²SCAN+U can choose the wrong magnetic order, or give one to a crystal that really has none.", "With a U, an order of the d orbitals can distort a crystal far more than it really does."], "caution": "Some of these results are doubtful; see the notes after them.", "values": {"electron_mass_mₑ": "over 50", "electron_masses_by_direction_mₑ": {"along c": "over 50", "along a": "over 50", "along b": "over 50"}, "electron_density_of_states_mass_mₑ": 17, "effective_density_of_conduction_states_at_300_K_per_cm3": 1.7e+21, "conduction_bottom_at": "zone-boundary point k = (0.5, 0.5, 0)", "distance_to_the_next_conduction_band_of_its_spin_eV": 0.06, "hole_mass_mₑ": "over 50", "hole_masses_by_direction_mₑ": {"along c": "over 50", "along a": "over 50", "along b": "over 50"}, "hole_density_of_states_mass_mₑ": 18, "effective_density_of_valence_states_at_300_K_per_cm3": 1.9e+21, "valence_top_at": "zone-boundary point k = (0.5, 0.5, 0)", "distance_to_the_next_valence_band_of_its_spin_eV": 1.36}, "structure": {"cell": {"a": 13.766, "b": 13.724, "c": 9.572, "beta": 90.54}, "sites": [["K", "4a", 0, 0.049, 0], ["K", "4a", 0.0658, 0.3822, 0.0954], ["K", "4a", 0.1625, 0.3766, 0.5899], ["K", "4a", 0.2315, 0.0507, 0.5196], ["Fe", "4a", 0.2343, 0.19, 0.8448], ["Fe", "4a", 0.3029, 0.383, 0.2585], ["Fe", "4a", 0.4243, 0.1178, 0.2656], ["Fe", "4a", 0.4926, 0.3093, 0.8406], ["P", "4a", 0.0243, 0.1633, 0.6839], ["P", "4a", 0.1978, 0.1663, 0.1898], ["P", "4a", 0.2742, 0.4138, 0.9159], ["P", "4a", 0.366, 0.2514, 0.5488], ["P", "4a", 0.4462, 0.0818, 0.9205], ["O", "4a", 0, 0.2696, 0.7221], ["O", "4a", 0.0067, 0.3277, 0.3787], ["O", "4a", 0.0466, 0.1556, 0.5276], ["O", "4a", 0.1101, 0.1245, 0.7669], ["O", "4a", 0.1117, 0.1301, 0.2787], ["O", "4a", 0.1729, 0.1497, 0.0377], ["O", "4a", 0.2055, 0.3312, 0.8752], ["O", "4a", 0.2174, 0.2745, 0.2243], ["O", "4a", 0.2404, 0.4946, 0.3343], ["O", "4a", 0.2641, 0.4385, 0.0715], ["O", "4a", 0.2786, 0.2227, 0.6354], ["O", "4a", 0.2876, 0.1047, 0.2325], ["O", "4a", 0.3393, 0.3375, 0.4515], ["O", "4a", 0.3401, 0.093, 0.8791], ["O", "4a", 0.3805, 0.3901, 0.8793], ["O", "4a", 0.3996, 0.1631, 0.4611], ["O", "4a", 0.4358, 0.4028, 0.2154], ["O", "4a", 0.4526, 0.2838, 0.6427], ["O", "4a", 0.4603, 0.0622, 0.0774], ["O", "4a", 0.4917, 0.0058, 0.3422]], "relaxed_in": "r²SCAN+U (U = 2.5 eV on Fe)", "starting_structure": "a calculated one from the Materials Project"}, "ground_state": {"method": "r²SCAN+U", "program": "dft", "energy_above_hull_meV_per_atom": 0, "magnetic_order": "antiferromagnetic"}, "notes_on_the_results": {"notes": ["The conduction band comes within 0.02 eV of its bottom at the zone-boundary point k = (1, 0, 0) too.", "Electrons, whose edge lies at the zone-boundary point k = (0.5, 0.5, 0): 76 mₑ along c, 3000 along a and 3100 along b, with a harmonic mean of 220. Their band comes within 0.02 eV of that edge at the zone-boundary point k = (1, 0, 0), where the gap counts as direct. Their density-of-states mass, with all bands and valleys, is 16.7 mₑ. At the edge's own wavevector, the next band of its spin lies 0.09 eV higher. Among the states within 0.1 eV of the edge, that vertical distance falls to about 0.06 eV.", "The valence band comes within 0.02 eV of its top at the zone-boundary point k = (1, 0, 0) too.", "Holes, whose edge lies at the zone-boundary point k = (0.5, 0.5, 0): 1300 mₑ along c, 6800 along a and 6900 along b, with a harmonic mean of 2800. Their band comes within 0.02 eV of that edge at the zone-boundary point k = (1, 0, 0), where the gap counts as direct. Their density-of-states mass, with all bands and valleys, is 17.8 mₑ. At the edge's own wavevector, the next band of its spin lies 1.36 eV lower. Among the states within 0.1 eV of the edge, that vertical distance is no smaller.", "The gap of these bands, 0.66 eV, is well under HSE06's, 1.20, but HSE06 can overstate the gaps of such compounds, so either may be the nearer.", "The remaining notes are on the crystal's structure and ground state.", "The crystal's relaxation began in space group P-42_1c with 66 atoms in the primitive cell, and didn't keep that symmetry."], "on_the_method": {"known_error": "We have no test on magnets or on bands as narrow as its electrons' and holes', whose masses depend strongly on the functional and the U, and whose real carriers often hop as small polarons."}}, "run_times": {"this_property": ["r²SCAN+U single point with band energies, 4 runs (66 atoms, 48 k-points, spin-polarised): from 2.3 min (bands at 24 k-points) to 17 min (bands at 320 k-points) on 16 vCPUs, summing to 35 min.", "BoltzTraP2, band interpolation and Boltzmann transport (66 atoms, 26 bands, 28 irreducible k-points): 5 s on 4 vCPUs (AMD EPYC).", "Together these used 9.4 vCPU-hours."]}}